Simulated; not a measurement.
{"formula": "Ba2LaMoO6", "space_group": "C2/m", "property": "orbital make-up of the electronic states", "method": {"name": "r²SCAN+U (U = 2.7 eV on Mo), with Löwdin's projections of the states", "program": "our DFT code", "known_error": "In our tests on eleven compounds of Cr to Ni, VASP's U, which acts on other orbitals than our DFT code's, gave the d states 1 to 9 points more of the valence edge, in one made the lowest empty state another band's, and moved the d states' centre up by up to 0.4 eV and the anion's p down by up to 0.6 in the five where those were compared, while another choice of orbitals often changes a share by 10 to 60% of itself."}, "notes": ["Our DFT code projects the states on free atoms' orbitals, made orthogonal by Löwdin's method, and our own script averages over energy, so counts and shares are approximate.", "A shell's centre is the mean energy of the middle 80% of its filled states, over all its element's atoms, and its marks are the means around their 10% and 90% points. Its count includes its share of the bonds, so a formally empty shell has one too.", "What a shell has below the lowest energy that is counted, as in the 2s bands of N, O and F, is left out, so its count can be short.", "Energies are from the valence-band top, and states are counted down to −12 eV, or −17 for Ba 5p. A shell may have gaps between its marks, so its centre is a mean and needn't be a level. Weight in a distant band can pull a mark far out, and the centre too.", "The U lowers the filled states of the shell that it acts on and raises the empty ones, so these figures depend on its size.", "The shares of the highest filled and the lowest empty state are means over any states that are degenerate with them. Those within 0.3 eV can differ, since a flatter band nearby can outweigh that state.", "The rest of the states lies in shells that aren't named, such as most elements' outer s, or in no orbital, as between the atoms. Most metals' empty p shells aren't projected on, so their neighbours' counts and shares take in part of that weight.", "The empty d shell of Ba is projected on for the shares, and not for the counts.", "The d shells of Ba and La are wide enough to take in part of the neighbours' states, so their weight in the filled states can be too high.", "The f shell of La is empty in the free atom, so its count is mixed in from other states, and its weight in the filled states depends much on the projection.", "These states are calculated without spin–orbit coupling, which would split Ba 5p.", "The remaining notes are on the crystal's structure and ground state.", "The gap in r²SCAN+U may be too narrow, but a U on Mo or W can also open a gap in a crystal that is really a metal.", "r²SCAN+U can choose the wrong magnetic order, or give one to a crystal that really has none.", "A U can give moments to a compound with one d electron that really has none, as it does the metal SrVO₃, and VO₂, whose ions really pair."], "caution": "The crystal's structure or ground state is in some doubt; see the notes after the results.", "structure": {"cell": {"a": 10.439, "b": 6.105, "c": 6.167, "beta": 125.55}, "sites": [["Ba", "4i", 0.2472, 0, 0.7378], ["La", "2a", 0, 0, 0], ["Mo", "2d", 0, 0.5, 0.5], ["O", "4i", 0.2807, 0, 0.213], ["O", "8j", 0.0383, 0.2667, 0.3104]], "relaxed_in": "r²SCAN+U (U = 2.7 eV on Mo)", "starting_structure": "a guess, made by putting other elements into another crystal's structure, and relaxing or resizing it with learned potentials"}, "values": {"filled_shells": {"Ba 5p": {"electrons_per_atom": 5.9, "centre_eV": -12.36, "lower_mark_eV": -12.5, "upper_mark_eV": -11.8}, "La 5d": {"electrons_per_atom": 1.3, "centre_eV": -3.66, "lower_mark_eV": -5.5, "upper_mark_eV": -2.2}, "La 4f": {"electrons_per_atom": 0.3, "centre_eV": -2.73, "lower_mark_eV": -4.5, "upper_mark_eV": -1.7}, "Mo 4d": {"electrons_per_atom": 3.4, "centre_eV": -4.66, "lower_mark_eV": -5.7, "upper_mark_eV": -1.0}, "O 2p": {"electrons_per_atom": 4.9, "centre_eV": -3.18, "lower_mark_eV": -5.1, "upper_mark_eV": -1.9}}, "shares_within_0.3_eV_of_the_valence_band_top_percent": {"Mo 4d": 46, "O 2p": 41, "Ba 5d": 5, "La 5d": 4, "La 4f": 1, "the rest": 4}, "shares_within_0.3_eV_of_the_conduction_band_bottom_percent": {"Mo 4d": 63, "O 2p": 15, "La 5d": 12, "Ba 5d": 6, "La 4f": 1, "the rest": 3}, "shares_of_the_highest_filled_state_percent": {"Mo 4d": 45, "O 2p": 43, "Ba 5d": 5, "La 4f": 2, "the rest": 4}, "shares_of_the_lowest_empty_state_percent": {"Mo 4d": 64, "La 5d": 16, "O 2p": 12, "Ba 5d": 6, "the rest": 3}}, "ground_state": {"method": "r²SCAN+U", "program": "our DFT code", "energy_above_hull_meV_per_atom": 16, "magnetic_order": "antiferromagnetic"}, "notes_on_the_results": {"notes": ["The highest energy at which Ba 5p holds most of the states is −12.13 eV, and the next band begins 5.90 eV above that.", "The remaining notes are on the crystal's structure and ground state.", "The crystal's relaxation began in space group P-1 with 10 atoms in the primitive cell, and ended within 0.03 Å of the higher symmetry of space group C2/m.", "The electrons with a U may settle in several states, and this is the lowest that a search found in this cell."]}, "run_times": {"this_property": ["Our DFT code, r²SCAN+U single point with density of states, 2 runs (20 atoms, 48 k-points, 567-point k-mesh for the density of states, spin-polarised): 3.1 to 5.3 min each on 16 vCPUs (Intel Xeon).", "Of these, the runs added for the analysis of the shells (methods run: r²SCAN+U) used 50 vCPU-minutes.", "Of these, the runs added for the analysis of the band edges (methods run: r²SCAN+U) used 85 vCPU-minutes.", "A calculation may also rest on runs that weren't added for it."]}}